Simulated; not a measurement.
{"material": "amorphous SiO₂/largely crystalline HfO₂ with an oxide layer of 75% Ba and 25% Gd", "family": "dipole layers between amorphous silica and largely crystalline hafnia", "design": {"dopant": "Gd", "codopant": "Ba", "share": 75}, "added_cations_1e14_per_cm2": {"Ba": 5.44, "Gd": 1.81}, "method": "Learned potentials made this structure. NEP89 quenched the two films, and PET-MAD relaxed them, and then, with every mass set to 25 u, melted the middle of the stack at 5000 K, held it at 3200 K for 4.5 ps, cooled it to 1400 K in 9 ps and then to 100 K, and relaxed it. r²SCAN in VASP at 420 eV (PAW, Γ point, dipole correction) then relaxed it for up to 12 steps, towards 0.12 eV/Å. Atoms tagged 0 stayed where the potentials put them, and those tagged 2 moved as one body. A threshold shift is the vacuum step of a blank, which is the same stack with a layer of HfO₂, less this stack's. The learned potential is poor for open 4f shells, so it melted Y in place of Gd, and only the DFT relaxation tells the two apart. There Gd is trivalent, with its 4f electrons held in the core, so their levels are left out of the gap. Our DFT code has no PAW file of Eu, Gd or Yb with 4f in the core, so VASP calculated these cells. The undoped ones are our DFT code's.", "check_against_measurements": "This method missed its check: for six elements, differences between mean shifts were 0.32 V off, where 0.25 was allowed and predicting no change gives 0.44. That supports a large change's direction, and not its size. The other quantities are unchecked. No measured shift was compared for Ba. Measured with Gd alone, in other stacks: about −0.35 V from a cap of unknown dose, though +0.11 V without the gate's silicon overlayer (Caraveo-Frescas et al., Applied Physics Letters, 2012).", "limits": "There is no silicon channel, gate metal or fixed charge, and the layer was put at the interface by hand. The potentials have no explicit long-range electrostatics. PET-MAD's energies favour large dipoles more than r²SCAN's do, so it probably exaggerates differences between layers. The slab's free faces can set its gap. The melt's height is fixed by an assumed volume for each oxide, which the added thickness mostly repeats.", "note": "This is one small glass. Its step scatters from glass to glass by 0.6 to 1.2 V, depending on the layer, so only the mean of many is a prediction. A state's shares are of its weight inside VASP's PAW spheres, and another division would give other shares.", "zero_of_the_shifts": "The blank only adds HfO₂ to HfO₂, which should shift nothing, yet its vacuum step lies 0.26 ± 0.05 V from that of the stack with no layer, for an unknown cause. So the zero of these shifts is unsure by about that much, and those from the blank were mostly more negative than the measured ones.", "threshold_shift_of_all_cells_V": {"mean": -1.005, "standard_error": 0.079, "cells": 126, "mean_from_the_stack_with_no_layer": -0.74}, "r2SCAN": {"vacuum_step_hafnia_less_silica_eV": -0.437, "slab_gap_eV": 3.769, "highest_filled_state_shares": {"O": 0.9, "Si": 0.0, "Hf": 0.04, "Gd": 0.02, "Ba": 0.03}, "lowest_empty_state_shares": {"O": 0.41, "Si": 0.06, "Hf": 0.15, "Gd": 0.05, "Ba": 0.33}, "threshold_shift_V": -0.33, "largest_force_left_eV_per_angstrom": 0.293, "dopants": {"Ba": {"effective_coordination_number": 5.41, "oxygen_bond_angstrom": 2.687, "share_of_its_oxygens_on_Si": 0.44, "share_of_its_oxygens_on_Hf": 0.56}, "Gd": {"effective_coordination_number": 5.06, "oxygen_bond_angstrom": 2.216, "share_of_its_oxygens_on_Si": 0.11, "share_of_its_oxygens_on_Hf": 0.78}}, "Si_O_Si_bridges": 45, "oxygens_on_one_Si": 6, "O_O_bonds": 0}, "structure_from_the_learned_potentials": {"cell_angstrom": [10.5, 10.5, 30.0], "elements": "O Si Si O O Si Si O O Si O O O O O O Si Si O O O O O Si O O O O O Si O O Si Si Si O O O O O Si O Si O O Si O Si O O O O O O Si Si Si O Si O Si O O O O O Si Si Si O O O O O Hf O O O O O Hf O Hf O Hf O O O O Hf O O O O O Hf O Hf Hf O Hf O O Hf Hf O O O O Hf O O Hf O O Hf Hf O Hf Hf O Hf Hf O O O Hf O O O O Hf O Hf O O Hf Hf O O O O O O Gd O O O Ba O Gd Ba O Ba O Ba Ba Ba O O O", "tags": "10001001011011011111001100001111101001110010110010011001110010110010011122221221212122121122222112222121121211221221121211111121211221122211111111111111111111111", "positions_angstrom": [[0.691, 3.509, 10.79], [0.858, 0.258, 6.717], [0.683, 7.931, 6.369], [0.767, 7.976, 7.999], [6.773, 2.61, 13.159], [5.648, 7.048, 6.623], [1.409, 3.101, 6.782], [4.655, 6.032, 12.715], [6.904, 7.275, 5.571], [3.023, 1.452, 11.941], [2.795, 7.91, 12.667], [8.52, 2.298, 8.244], [4.476, 2.064, 12.168], [6.099, 0.12, 12.226], [2.857, 6.079, 8.088], [2.168, 2.397, 12.935], [3.821, 7.104, 13.694], [6.086, 1.75, 12.038], [9.34, 7.134, 11.433], [2.048, 9.048, 10.244], [10.346, 3.455, 6.524], [1.143, 9.414, 5.835], [9.114, 4.706, 11.674], [9.619, 8.733, 11.333], [4.306, 6.373, 5.967], [8.108, 4.556, 7.023], [7.948, 8.412, 7.656], [8.141, 2.042, 5.771], [8.227, 9.374, 11.815], [7.623, 2.558, 9.602], [10.131, 2.802, 13.086], [1.764, 6.379, 10.511], [5.422, 6.624, 11.407], [8.178, 8.204, 6.035], [6.655, 9.436, 11.317], [1.36, 10.481, 8.24], [1.685, 6.778, 5.841], [2.526, 1.677, 10.43], [6.558, 9.487, 9.69], [0.43, 8.944, 12.295], [8.206, 0.493, 6.325], [6.148, 6.028, 7.772], [0.904, 2.163, 13.962], [6.993, 0.261, 7.42], [8.819, 2.329, 10.712], [2.033, 9.079, 11.857], [1.627, 2.932, 8.369], [8.802, 3.104, 6.848], [9.977, 9.291, 9.87], [5.395, 8.51, 7.353], [6.852, 3.969, 9.274], [0.659, 0.682, 14.433], [4.474, 6.462, 10.127], [9.749, 0.4, 6.839], [2.838, 5.842, 6.494], [2.001, 3.104, 9.89], [8.41, 5.928, 10.882], [6.871, 5.926, 11.31], [6.639, 9.308, 8.088], [1.596, 1.596, 6.149], [9.792, 3.234, 11.567], [2.412, 4.269, 6.209], [5.76, 8.166, 11.717], [6.441, 1.798, 10.396], [9.667, 7.594, 5.845], [8.064, 9.692, 5.33], [3.003, 5.853, 9.691], [0.899, 9.18, 9.09], [7.376, 5.182, 8.34], [8.476, 5.95, 9.27], [1.374, 3.216, 15.102], [3.13, 4.237, 10.047], [4.554, 6.605, 22.859], [4.224, 8.354, 24.67], [3.076, 10.105, 24.244], [7.033, 4.855, 24.623], [8.575, 10.212, 18.506], [9.477, 8.358, 24.667], [7.076, 10.108, 22.664], [0.09, 4.614, 17.274], [0.412, 1.355, 23.137], [0.824, 3.011, 19.117], [5.668, 4.854, 23.145], [8.534, 4.861, 20.798], [3.078, 3.105, 24.241], [1.781, 4.86, 24.62], [8.463, 6.087, 18.548], [7.082, 6.599, 22.662], [3.204, 1.67, 17.609], [7.228, 10.065, 20.352], [4.552, 3.105, 22.851], [4.55, 10.108, 22.859], [9.803, 6.609, 22.854], [1.779, 1.355, 24.61], [9.476, 4.86, 24.67], [1.642, 10.052, 20.589], [2.924, 8.527, 20.531], [8.332, 6.605, 24.247], [5.667, 1.357, 23.148], [9.474, 1.351, 24.665], [8.33, 3.106, 24.252], [3.085, 1.057, 20.433], [1.826, 3.109, 22.657], [2.051, 2.87, 20.657], [4.626, 4.832, 18.51], [7.082, 3.106, 22.666], [5.984, 3.116, 18.685], [9.802, 3.109, 22.862], [0.552, 1.347, 21.024], [9.833, 1.25, 19.029], [9.796, 10.105, 22.849], [7.035, 8.355, 24.616], [9.982, 4.838, 19.304], [1.826, 10.102, 22.657], [1.831, 6.605, 22.657], [7.255, 3.114, 20.487], [7.232, 6.461, 20.426], [4.221, 1.36, 24.67], [1.447, 3.091, 17.146], [3.078, 6.604, 24.245], [3.251, 6.2, 19.322], [4.595, 1.586, 19.164], [1.753, 6.805, 20.544], [3.696, 3.467, 19.782], [0.936, 4.841, 20.932], [0.825, 10.33, 18.845], [0.417, 4.859, 23.143], [5.868, 6.534, 18.837], [1.783, 8.357, 24.614], [8.345, 1.262, 20.564], [0.51, 8.398, 21.099], [8.33, 10.104, 24.246], [7.032, 1.359, 24.625], [9.104, 8.099, 18.154], [5.972, 8.318, 21.043], [4.223, 4.851, 24.664], [0.416, 8.359, 23.139], [5.664, 8.356, 23.145], [0.382, 6.738, 19.083], [5.841, 1.545, 20.954], [5.961, 4.812, 20.921], [8.258, 8.267, 20.087], [10.349, 1.671, 17.058], [3.954, 8.289, 17.251], [4.582, 8.253, 19.318], [8.72, 3.142, 18.918], [7.694, 8.188, 16.75], [5.585, 5.162, 16.55], [2.126, 10.137, 16.515], [10.463, 8.545, 16.743], [5.731, 7.371, 16.427], [7.992, 4.061, 16.698], [4.836, 7.97, 14.528], [8.99, 10.285, 15.558], [2.852, 6.097, 14.495], [4.275, 3.834, 14.655], [1.024, 5.729, 12.646], [1.812, 6.629, 16.873], [5.642, 10.28, 19.042], [3.083, 4.358, 17.206], [2.776, 10.42, 12.358]]}, "structure_after_r2SCAN": {"cell_angstrom": [10.5, 10.5, 30.0], "elements": "O Si Si O O Si Si O O Si O O O O O O Si Si O O O O O Si O O O O O Si O O Si Si Si O O O O O Si O Si O O Si O Si O O O O O O Si Si Si O Si O Si O O O O O Si Si Si O O O O O Hf O O O O O Hf O Hf O Hf O O O O Hf O O O O O Hf O Hf Hf O Hf O O Hf Hf O O O O Hf O O Hf O O Hf Hf O Hf Hf O Hf Hf O O O Hf O O O O Hf O Hf O O Hf Hf O O O O O O Gd O O O Ba O Gd Ba O Ba O Ba Ba Ba O O O", "tags": "10001001011011011111001100001111101001110010110010011001110010110010011122221221212122121122222112222121121211221221121211111121211221122211111111111111111111111", "positions_angstrom": [[0.72, 3.711, 10.719], [0.858, 0.258, 6.717], [0.683, 7.931, 6.369], [0.767, 7.976, 7.999], [7.021, 2.043, 13.288], [5.648, 7.048, 6.623], [1.409, 3.101, 6.782], [4.495, 6.133, 12.773], [6.904, 7.275, 5.571], [3.012, 1.654, 12.141], [2.748, 8.086, 12.626], [8.52, 2.298, 8.244], [4.531, 2.144, 12.319], [5.772, -0.002, 12.077], [2.857, 6.079, 8.088], [2.21, 2.599, 13.213], [3.718, 7.291, 13.708], [6.076, 1.6, 12.11], [9.107, 7.304, 11.462], [2.009, 9.163, 10.283], [10.346, 3.455, 6.524], [1.143, 9.414, 5.835], [9.144, 4.866, 11.646], [9.519, 8.875, 11.321], [4.306, 6.373, 5.967], [8.108, 4.556, 7.023], [7.948, 8.412, 7.656], [8.141, 2.042, 5.771], [8.16, 9.617, 11.748], [7.639, 2.576, 9.627], [10.157, 3.04, 13.012], [1.8, 6.455, 10.507], [5.389, 6.569, 11.486], [8.178, 8.204, 6.035], [6.597, 9.416, 11.283], [1.36, 10.481, 8.24], [1.685, 6.778, 5.841], [2.517, 1.853, 10.614], [6.501, 9.449, 9.666], [0.332, 9.064, 12.295], [8.206, 0.493, 6.325], [6.148, 6.028, 7.772], [0.796, 2.535, 14.067], [6.993, 0.261, 7.42], [8.882, 2.469, 10.677], [1.951, 9.266, 11.892], [1.627, 2.932, 8.369], [8.802, 3.104, 6.848], [9.953, 9.304, 9.837], [5.395, 8.51, 7.353], [6.852, 3.969, 9.274], [0.417, 1.124, 14.647], [4.502, 6.502, 10.15], [9.749, 0.4, 6.839], [2.838, 5.842, 6.494], [2.028, 3.197, 9.886], [8.285, 6.012, 10.924], [6.782, 5.742, 11.42], [6.639, 9.308, 8.088], [1.596, 1.596, 6.149], [9.836, 3.414, 11.491], [2.412, 4.269, 6.209], [5.965, 8.04, 11.73], [6.515, 1.789, 10.486], [9.667, 7.594, 5.845], [8.064, 9.692, 5.33], [3.033, 5.909, 9.693], [0.899, 9.18, 9.09], [7.376, 5.182, 8.34], [8.366, 6.033, 9.309], [1.038, 3.725, 15.15], [3.188, 4.294, 9.992], [3.816, 7.624, 22.91], [3.486, 9.374, 24.721], [2.337, 11.124, 24.295], [6.294, 5.874, 24.675], [7.875, 11.196, 18.649], [8.739, 9.377, 24.718], [6.337, 11.128, 22.716], [-0.603, 5.58, 17.196], [-0.327, 2.374, 23.189], [0.12, 4.015, 19.139], [4.93, 5.873, 23.197], [7.834, 5.892, 20.848], [2.34, 4.124, 24.293], [1.042, 5.88, 24.671], [7.809, 7.109, 18.577], [6.343, 7.618, 22.714], [2.72, 2.628, 17.632], [6.532, 11.058, 20.431], [3.813, 4.124, 22.902], [3.812, 11.127, 22.911], [9.064, 7.628, 22.906], [1.041, 2.374, 24.661], [8.738, 5.88, 24.722], [0.858, 11.088, 20.661], [2.084, 9.6, 20.242], [7.593, 7.624, 24.298], [4.928, 2.376, 23.2], [8.736, 2.37, 24.717], [7.592, 4.125, 24.304], [2.309, 2.055, 20.475], [1.088, 4.128, 22.709], [1.304, 3.883, 20.714], [3.986, 5.807, 18.775], [6.343, 4.125, 22.717], [5.305, 4.041, 18.85], [9.064, 4.128, 22.913], [-0.206, 2.395, 21.086], [9.063, 2.274, 19.089], [9.058, 11.124, 22.9], [6.297, 9.374, 24.667], [9.262, 5.866, 19.356], [1.088, 11.121, 22.708], [1.092, 7.624, 22.709], [6.542, 4.108, 20.573], [6.56, 7.496, 20.515], [3.482, 2.379, 24.721], [0.66, 4.057, 17.184], [2.34, 7.623, 24.296], [2.609, 7.184, 19.466], [3.898, 2.568, 19.305], [1.048, 7.823, 20.577], [3.002, 4.426, 19.936], [0.194, 5.852, 20.975], [0.061, 11.41, 18.916], [-0.321, 5.878, 23.194], [5.224, 7.518, 18.955], [1.045, 9.376, 24.666], [7.611, 2.288, 20.628], [-0.202, 9.394, 21.159], [7.591, 11.124, 24.297], [6.294, 2.378, 24.676], [8.481, 9.13, 18.22], [5.257, 9.345, 21.104], [3.484, 5.87, 24.716], [-0.323, 9.378, 23.19], [4.926, 9.376, 23.197], [-0.25, 7.693, 19.085], [5.126, 2.529, 21.071], [5.223, 5.82, 20.936], [7.564, 9.252, 20.179], [9.514, 2.725, 17.086], [3.417, 9.107, 17.152], [3.927, 9.266, 19.302], [8.026, 4.171, 19.013], [7.12, 9.244, 16.815], [4.95, 5.929, 16.878], [1.539, 10.987, 16.849], [9.869, 9.468, 16.86], [5.271, 8.139, 16.55], [7.384, 4.874, 16.771], [4.798, 8.173, 14.432], [8.383, 11.197, 15.365], [2.649, 6.463, 14.592], [3.684, 4.186, 15.451], [0.952, 5.958, 12.668], [1.24, 7.534, 16.82], [4.972, 11.297, 19.117], [2.312, 5.278, 17.431], [2.588, 10.627, 12.477]]}, "run_times": ["melt and quench of 2 cells with the learned potential PET-MAD, 64 runs (161 atoms): 1,948 to 7,378 s each on 4 vCPUs (AMD EPYC, Intel Xeon).", "r²SCAN relaxation in VASP, 126 runs (161 atoms): 1,208 to 7,001 s each on 16 vCPUs (AMD EPYC, Intel Xeon).", "HSE06 single point in VASP, 4 runs (161 atoms): 1,937 to 2,268 s each on 16 vCPUs (AMD EPYC)."]}